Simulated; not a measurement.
{"formula": "SnVSe2", "space_group": "P6_3/mmc", "property": "altermagnetism and spin splitting", "method": {"name": "r²SCAN", "program": "dft", "known_error": "Its classing of a given order agreed with a second analysis for all 137 antiferromagnets in our tests, so it is as sure as the calculated order and structure."}, "notes": ["The values leave out spin–orbit coupling.", "The remaining notes are on the crystal's structure and ground state.", "Without a U, r²SCAN can turn an insulating sulfide or selenide with moments into a metal, as r²SCAN did GaV₄S₈ in our tests, though most such metals had no gap in HSE06 either.", "r²SCAN can give a metal moments that are too large, or that the real one lacks, and can choose the wrong order."], "caution": "The crystal's structure or ground state is in some doubt; see the notes after the results.", "structure": {"cell": {"a": 3.412, "c": 17.936}, "sites": [["Sn", "2a", 0, 0, 0], ["V", "2c", "1/3", "2/3", 0.25], ["Se", "4e", 0, 0, 0.1642]], "relaxed_in": "r²SCAN", "starting_structure": "a calculated one, made by putting other elements into a structure from the Materials Project or the Crystallography Open Database and relaxing it with the learned potential PET-OMat"}, "values": {"is_altermagnet": false, "largest_spin_moment_within_a_sphere_μB": 1.22}, "ground_state": {"method": "r²SCAN", "program": "dft", "energy_above_hull_meV_per_atom": 134, "magnetic_order": "antiferromagnetic"}, "notes_on_the_results": {"notes": ["In the calculated order, spins are opposed in 2/3 of the V–V pairs at 3.41 Å. The real crystal's pattern can be another.", "It isn't an altermagnet, since a translation takes one spin's atoms to the other's, which makes the two spins' bands the same at every k-point. None of the orders that were searched is one.", "The remaining notes are on the crystal's structure and ground state.", "In its magnetic order, a distortion strains the crystal by up to 0.9% and shifts atoms by up to 0.08 Å, which is averaged out in the structure that is given."]}}